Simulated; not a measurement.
{"formula": "Ni3Sn4", "space_group": "C2/m", "property": "dilute substitutional solute", "of": {"solute": "Hf"}, "method": {"name": "r²SCAN supercell, relaxed in a fixed cell and corrected for its strain", "program": "dft", "known_error": "In pure non-magnetic metals, plain r²SCAN missed 22 measured heats of solution by 0.13 eV on average and up to 0.5, 32 changes of volume by 0.6 Å³ and up to 3.8, with transition metals' the worst, and 18 bindings with a vacancy by 0.07 eV and up to 0.2, and all three heats at saturation were 0.3 to 0.7 eV too high; no compound was checked."}, "notes": ["One atom of Hf took the place of one of Sn or Ni in a supercell of 56 atoms that repeats every 9.6 Å, and the atoms were relaxed in the fixed cell. Each of four unlike sites was calculated.", "No site between the atoms was calculated. Each relaxation kept its starting symmetry, so a lower form with less would have been missed. Zero-point motion and the entropy of vibrations are left out.", "An element's sites are numbered in the order in which the structure lists them.", "The values leave out spin–orbit coupling.", "The remaining notes are on the crystal's structure and ground state.", "r²SCAN puts grey tin, the reference for Sn, about 0.1 eV per atom too far below white tin, the metal (against the real difference in Mehl et al., arXiv:2010.07168). So a metal's formation energy can be about 0.1 eV too high for each Sn atom, as our fit to measured intermetallics also finds, with a wide scatter. That changes its energy above the hull only where elemental Sn is a competing phase."], "structure": {"cell": {"a": 12.181, "b": 4.06, "c": 5.2, "beta": 105.09}, "sites": [["Ni", "2a", 0, 0, 0], ["Ni", "4i", 0.2154, 0, 0.3362], ["Sn", "4i", 0.1722, 0, 0.8126], ["Sn", "4i", 0.4274, 0, 0.6864]], "relaxed_in": "r²SCAN", "starting_structure": "a measured one from the Crystallography Open Database"}, "values": {"replaces": "Sn", "site": ["Sn", "4i", 0.1722, 0, 0.8126], "heat_of_solution_from_its_element_eV": -0.51, "chemical_potential_of_the_replaced_atom_for_that_heat_from_its_element_eV": 0.0, "heat_of_solution_at_saturation_eV": 1.11, "change_of_volume_Å3_per_solute_atom": -0.9}, "ground_state": {"method": "r²SCAN", "program": "dft", "energy_above_hull_meV_per_atom": 7, "magnetic_order": "none"}, "notes_on_the_results": {"notes": ["Its heat of solution on Sn1 is −0.51 eV, counted from hcp Hf (space group P6_3/mmc), so dissolving it gives off heat. That is for the growth of the host that favours the solute most, with a chemical potential, counted from the element at 0 K, of 0.00 eV for Sn, in equilibrium with solid NiSn. It would be −0.44 eV on Sn2, 0.55 eV on Ni2 and 1.20 eV on Ni1, in the growth that favours each. At saturation the heat on Sn1 is 1.11 eV, with chemical potentials, counted from the elements at 0 K, of −1.62 eV for Hf and 0.00 eV for Sn, in equilibrium with solid NiSn and solid HfNiSn from the Materials Project. The higher that is, the less dissolves.", "Relaxing moves the nearest atoms: 5 Ni by between 0.06 Å inwards and 0.09 Å outwards. By the cell's stress and the host's bulk modulus, each atom of Hf would shrink the crystal by 0.9 Å³, or 5% of a mean atom's volume. No moment was put on the solute."]}, "run_times": {"this_property": ["Choice of a supercell: 3 s on 16 vCPUs (AMD EPYC).", "r²SCAN single point, 11 runs: from 24 s (7 atoms, 1,440 k-points) to 5.1 min (56 atoms, 180 k-points) on 16 vCPUs (AMD EPYC), summing to 24 min.", "r²SCAN relaxation in a fixed cell, 8 runs (56 atoms, 18 k-points): from 32 s (4 steps) to 1.7 min (7 steps) on 16 vCPUs (AMD EPYC), summing to 8.7 min.", "Together these used 8.8 vCPU-hours.", "Its runs, timed or not, include those on the perfect crystal, but not any shared ones behind its elements' energies and its competing phases."]}}